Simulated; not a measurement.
{"formula": "Mg3InN", "space_group": "Pm-3m", "property": "Bader charges", "method": {"name": "r²SCAN, with Bader's analysis of the density", "program": "our DFT code", "known_error": "In our tests on over 100 crystals, our DFT code's and VASP's mean charges of an element differed by 0.01 e in the median, and by about 0.3 e at most, in perchlorates, where our DFT code's match a calculation with all the electrons."}, "notes": ["A Bader charge is not an oxidation state: in a salt it's usually smaller, and in an alloy it also counts how the atoms share the space.", "Our own script averages the atoms' charges, and gives any maximum of the density on a bond between two like atoms of a non-metal or metalloid to those atoms.", "Electrons between the atoms, as in an electride, count as an atom's unless the density has a maximum there."], "structure": {"cell": {"a": 4.36}, "sites": [["Mg", "3c", 0, 0.5, 0.5], ["In", "1a", 0, 0, 0], ["N", "1b", 0.5, 0.5, 0.5]], "relaxed_in": "r²SCAN", "starting_structure": "a calculated one from the Open Quantum Materials Database"}, "values": {"mean_charges_e": {"Mg": 1.62, "In": -2.32, "N": -2.54}, "mean_basin_volumes_Å3": {"Mg": 6.0, "In": 43.8, "N": 21.1}}, "ground_state": {"method": "r²SCAN", "program": "our DFT code", "energy_above_hull_meV_per_atom": 99, "magnetic_order": "none"}, "run_times": {"this_property": ["Our DFT code, r²SCAN single point with Bader charges (5 atoms, 1,024 k-points): 6 s on 4 vCPUs (AMD EPYC)."]}}